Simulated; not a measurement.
{"formula": "NbO2", "space_group": "Pbcn", "property": "a calculation that gave no result", "of": {"calculation": "small strains"}, "method": {"name": "small strains, for the crystal as relaxed in r²SCAN", "program": "The DFT code for the ground state"}, "notes": ["The remaining notes are on the crystal's structure and ground state.", "Without a U, r²SCAN can turn an insulating oxide or halide with moments into a metal.", "r²SCAN can give a metal moments that are too large, or that the real one lacks, and can choose the wrong order."], "caution": "The crystal's structure or ground state is in some doubt; see the notes after the results.", "structure": {"cell": {"a": 4.81, "b": 5.726, "c": 5.14}, "sites": [["Nb", "4c", 0, 0.1377, 0.25], ["O", "8d", 0.233, 0.1365, 0.5901]], "relaxed_in": "r²SCAN", "starting_structure": "a calculated one from the Open Quantum Materials Database"}, "ground_state": {"method": "r²SCAN", "program": "dft", "energy_above_hull_meV_per_atom": 79, "magnetic_order": "ferromagnetic", "kind_of_order_is_decided_in_this_method": false}, "notes_on_the_results": {"notes": ["A strained cell's electrons did not reach self-consistency.", "The remaining notes are on the crystal's structure and ground state.", "The crystal lies 79 meV per atom above another structure of this formula, one from the Materials Project in space group I4_1/a.", "In the search of magnetic orders, one start lost its moments as it relaxed, and ended about 36 meV per atom below the ground state that is given, in another structure. So the crystal has a lower form."]}, "run_times": {"this_calculation": ["r²SCAN relaxation in a fixed cell for the elastic constants, 3 runs (12 atoms, 2,184 k-points, spin-polarised): from 8.8 min (7 steps) to 34 min (19 steps) on 16 vCPUs (AMD EPYC), summing to 51 min.", "r²SCAN relaxation in a fixed cell for the elastic constants, with its SCF unconverged, 7 runs (12 atoms, 2,184 k-points, spin-polarised): from 17 min to 30 min (both of those: 5 steps) on 16 vCPUs (AMD EPYC), summing to 2.7 h.", "Together these used 57 vCPU-hours."]}}